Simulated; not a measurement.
{"formula": "Sr2CdReO6", "space_group": "C2/m", "property": "refractive index and optical absorption", "method": {"name": "r²SCAN by independent particles, moved to HSE06's gap, without excitons, local fields, phonons or spin–orbit coupling", "program": "dft", "known_error": "We have no test on magnets, and in our tests on 54 other crystals with direct gaps over 1.2 eV, it missed the refractive index measured below the gap by 3% on average."}, "notes": ["Spin–orbit coupling, which is left out, may change the gap and this spectrum.", "The onsets share the error of HSE06's gap. In our one test on a magnet of a 4d or 5d metal HSE06's gap was about 2 eV wider than the measured one, and in 44 magnetic insulators of 3d metals it missed by 0.7 eV on average.", "The remaining notes are on the crystal's structure and ground state.", "The magnetic orders were compared without spin–orbit coupling, which is strong on Re, and can change which is lowest.", "r²SCAN can choose the wrong magnetic order, or give one to a crystal that really has none."], "caution": "Some of these results are doubtful; see the notes after them.", "values": {"refractive_index_at_long_wavelengths": 2.2, "electronic_permittivity": 4.84, "refractive_index_at_589_nm": 2.1, "refractive_index_at_589_nm_by_polarisation": {"along b": 1.94, "at 21° from a": 2.14, "at 56° from c": 2.2}, "birefringence_at_long_wavelengths": 0.074, "birefringence_at_589_nm": 0.257, "abbe_number": null, "onset_of_direct_absorption_at_1_per_μm_eV": 1.48, "onset_above_band_gap_eV": 0.09, "onset_of_direct_absorption_at_10_per_μm_eV": 2.65, "direct_absorption_at_589_nm_per_μm": 2.8, "efficiency_of_an_ideal_solar_cell_0.5_μm_thick_by_direct_absorption_percent": 21.8}, "structure": {"cell": {"a": 9.901, "b": 5.781, "c": 5.841, "beta": 125.39}, "sites": [["Sr", "4i", 0.2476, 0, 0.7318], ["Cd", "2a", 0, 0, 0], ["Re", "2d", 0, 0.5, 0.5], ["O", "4i", 0.2785, 0, 0.1912], ["O", "8j", 0.051, 0.2649, 0.3219]], "relaxed_in": "r²SCAN", "starting_structure": "a calculated one from the Alexandria database"}, "ground_state": {"method": "r²SCAN", "program": "dft", "energy_above_hull_meV_per_atom": 29, "magnetic_order": "antiferromagnetic", "kind_of_order_is_decided_in_this_method": false}, "notes_on_the_results": {"notes": ["Every transition is moved up by 1.19 eV, which makes the least direct gap 1.48 eV, as in HSE06. The band gap in HSE06 is 1.39 eV, and without phonons nothing is absorbed between the two.", "The transition across r²SCAN's least direct gap is forbidden or nearly so: its Kane energy 2|p|²/m is under 0.01 eV. No transition at that point up to 3.0 eV higher has a mean Kane energy of 1 eV.", "Some polarisation reaches 1 per μm at 1.48 eV, and at 1.78 eV all of them do, a spread of 0.30 eV. The first polarisation lies at 49° from c and the last at 13° from a, 90° apart.", "Up to 8 eV, the mean ε₂, smoothed by 0.1 eV, has peaks of 1.1 at 1.8 eV, 0.64 at 2.7 eV, 5.6 at 5.4 eV and 3.7 at 7.4 eV.", "Light of 589 nm lies above the direct gap, so the index there is the real part of a complex one, which we haven't tested and which can change fast with the wavelength. The mean index rises by 0.1227 from 656 to 486 nm, for an Abbe number of 8.9, which doesn't count, since the crystal absorbs at or near those wavelengths.", "Sunlight (AM1.5G) offers 33.3 mA/cm² above the band gap of 1.39 eV, of which a film 500 nm thick on a mirror, with no reflection at its front, absorbs 21.9 by direct transitions. With only the radiative loss of a perfect absorber with that gap, a film's efficiency would be 21.8%. That is as uncertain as the absorption near the edge.", "The shift exceeds the gap that it corrects, so the strength of the absorption near the edge is uncertain. Where that absorption is strong, the index is uncertain too, even at long wavelengths. In a magnet one shift for all transitions is crude, and those within an ion's own shell, which colour many such crystals, are missing. If p, d or f levels of Re form a band edge, spin–orbit coupling mixes them, which can brighten a weak or forbidden transition, though not one that parity forbids, and can shrink the spread between polarisations.", "HSE06 can hold up moments and open a false gap in a compound of a 4d or 5d metal that is really a metal, as many ruthenates and molybdates are.", "The remaining notes are on the crystal's structure and ground state.", "The crystal's relaxation began in space group R-3 with 10 atoms in the primitive cell, and didn't keep that symmetry.", "Against the structure on which the magnetic orders were first compared, the lowest one's relaxation strains the crystal by up to 2.9% and shifts atoms by up to 0.33 Å.", "Without a U, the gap in r²SCAN of a compound with moments on an open d shell can be several times too narrow."]}, "run_times": {"this_property": ["HSE06 single point with band energies (20 atoms, 32 k-points, bands at 7 k-points, spin-polarised): 2.8 min on 16 vCPUs (Intel Xeon).", "r²SCAN single point with independent-particle optics (20 atoms, 256 k-points, 181 bands, k·p interpolation between the k-points, spin-polarised): 4.8 min on 16 vCPUs (Intel Xeon).", "r²SCAN single point with independent-particle optics (20 atoms, 256 k-points, 1 k-point for the optics, 54 empty bands, spin-polarised): 3.1 min on 16 vCPUs (Intel Xeon).", "Together these used 2.8 vCPU-hours."]}}